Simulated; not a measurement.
{"formula": "SnVO(PO4)", "space_group": "P-1", "property": "phonon spectrum", "method": {"name": "harmonic phonons by finite displacements in r²SCAN+U", "program": "The DFT code for the forces and phonopy 4.13 for the dynamical matrices, with our own scripts for the force constants, their interpolation and the sums", "known_error": "In our tests of r²SCAN on magnetic insulators, mostly with a U, the highest optical frequency at Γ, without any longitudinal shift, was typically 1% from the measured one and at worst 35% (17 crystals), and the entropy, which lacks the spins' part, up to 22% too low (4). Those tests had phonopy's usual interpolation, and not this one, which hasn't been tested against measurement. It's least sure for the softest sound waves, which it can make too stiff or too soft, and so for the displacements, above all in layers, chains or molecules."}, "notes": ["The force constants are from frozen waves at 8 distinct wavevectors, on a superlattice that is at least 10 Å across.", "The LO–TO splitting is from Born charges and ε∞ found by perturbation theory with PBEsol+U, on the crystal as relaxed in PBEsol+U, with a U of 2.4 eV on V, so the longitudinal modes and the highest frequency are less sure than the rest.", "The optical frequencies at Γ are without the shift of the longitudinal modes.", "The sums over the modes are given whether or not the crystal survives to each temperature, and leave out anharmonicity, thermal expansion and the spins' part.", "An instability between the calculated wavevectors could be missed, as could a weak one to a uniform strain.", "The Debye temperature is that of a Debye spectrum with the same mean frequency, and can lie far from the usual one, which rests on the sound waves.", "Wavevectors q are in the reciprocal axes of the conventional cell.", "The values leave out spin–orbit coupling.", "The remaining notes are on the crystal's structure and ground state.", "In our tests on oxides, the gap in r²SCAN with a U missed measured ones by 0.5 eV on average, and was about as often too wide as too narrow.", "r²SCAN+U can choose the wrong magnetic order, or give one to a crystal that really has none."], "structure": {"cell": {"a": 5.267, "b": 6.579, "c": 6.87, "alpha": 112.88, "beta": 107.63, "gamma": 95.56}, "sites": [["Sn", "2i", 0.0995, 0.2778, 0.0305], ["V", "2i", 0.3411, 0.8646, 0.7407], ["P", "2i", 0.325, 0.3074, 0.6037], ["O", "2i", 0.0695, 0.2628, 0.3956], ["O", "2i", 0.2639, 0.1661, 0.726], ["O", "2i", 0.2779, 1.0028, 0.0379], ["O", "2i", 0.4075, 0.5637, 0.7708], ["O", "2i", 0.4352, 0.7572, 0.4696]], "relaxed_in": "r²SCAN+U (U = 1 eV on V)", "starting_structure": "a calculated one from the Materials Project"}, "values": {"has_imaginary_modes": false, "highest_frequency_cm-1": 1142, "optical_frequencies_at_gamma_cm-1": [57, 76, 84, 111, 136, 145, 149, 171, 183, 189, 195, 215, 225, 252, 256, 277, 295, 311, 321, 333, 362, 364, 388, 393, 409, 431, 433, 447, 448, 513, 529, 548, 571, 584, 602, 603, 615, 970, 970, 981, 988, 1001, 1007, 1022, 1045], "highest_longitudinal_frequency_at_gamma_cm-1": 1133, "frequencies_at_zone_boundary_cm-1": {"q = (0, 0, 1/2)": [46, 50, 83, 91, 105, 105, 114, 143, 148, 166, 172, 176, 182, 195, 198, 222, 230, 247, 270, 300, 303, 323, 333, 381, 385, 394, 398, 411, 431, 440, 442, 452, 523, 526, 569, 574, 600, 602, 611, 628, 966, 974, 974, 994, 1007, 1015, 1019, 1142], "q = (0, 1/2, 0)": [49, 67, 73, 86, 106, 116, 129, 132, 146, 160, 163, 181, 186, 198, 208, 224, 251, 271, 282, 288, 299, 313, 336, 370, 385, 389, 399, 415, 432, 432, 438, 482, 532, 544, 570, 573, 582, 595, 610, 610, 962, 967, 994, 996, 1010, 1016, 1035, 1081], "q = (0, 1/2, 1/2)": [50, 69, 78, 85, 108, 113, 126, 132, 139, 145, 178, 183, 190, 193, 200, 234, 260, 277, 280, 301, 308, 315, 323, 360, 376, 388, 396, 404, 432, 433, 448, 488, 515, 529, 558, 569, 587, 598, 611, 624, 964, 970, 992, 993, 1014, 1017, 1042, 1088], "q = (1/2, 0, 0)": [56, 66, 67, 80, 103, 118, 121, 136, 151, 155, 161, 190, 197, 198, 208, 231, 243, 246, 270, 311, 314, 320, 342, 345, 380, 386, 412, 421, 429, 431, 456, 488, 537, 542, 553, 554, 575, 593, 603, 626, 966, 971, 984, 991, 995, 1015, 1066, 1082], "q = (1/2, 0, 1/2)": [58, 70, 73, 80, 102, 111, 129, 131, 143, 155, 174, 177, 192, 195, 225, 232, 244, 259, 277, 308, 316, 317, 329, 371, 384, 385, 404, 415, 425, 441, 465, 472, 530, 536, 548, 554, 580, 598, 608, 630, 968, 969, 979, 994, 1007, 1018, 1054, 1084], "q = (1/2, 1/2, 0)": [62, 68, 73, 79, 120, 127, 143, 143, 157, 167, 170, 187, 191, 196, 202, 211, 260, 272, 286, 293, 297, 304, 346, 354, 396, 400, 406, 408, 438, 457, 468, 476, 520, 525, 544, 553, 582, 587, 602, 624, 962, 966, 986, 992, 1005, 1009, 1064, 1087], "q = (1/2, 1/2, 1/2)": [63, 71, 76, 81, 118, 123, 132, 141, 158, 190, 191, 193, 196, 204, 213, 213, 243, 279, 282, 285, 293, 322, 330, 357, 375, 400, 409, 428, 435, 443, 458, 458, 525, 529, 538, 550, 592, 601, 610, 613, 962, 971, 978, 1004, 1005, 1015, 1074, 1078]}, "dispersion_cm-1": {"(ζ, 0, 0)": {"ζ = 0": [0, 0, 0, 57, 84, 101, 115, 136, 145, 171, 174, 183, 195, 195, 216, 225, 255, 256, 277, 296, 311, 321, 342, 362, 368, 393, 409, 426, 431, 437, 447, 463, 526, 548, 563, 576, 584, 602, 609, 615, 970, 970, 981, 991, 1001, 1022, 1045, 1081], "ζ = 1/4*": [44, 50, 66, 71, 95, 106, 114, 136, 152, 170, 173, 179, 190, 203, 216, 223, 244, 254, 271, 299, 314, 320, 341, 355, 379, 390, 406, 422, 429, 437, 452, 475, 530, 547, 555, 572, 584, 593, 606, 618, 967, 971, 982, 991, 997, 1022, 1056, 1080], "ζ = 1/2": [56, 66, 67, 80, 103, 118, 121, 136, 151, 155, 161, 190, 197, 198, 208, 231, 243, 246, 270, 311, 314, 320, 342, 345, 380, 386, 412, 421, 429, 431, 456, 488, 537, 542, 553, 554, 575, 593, 603, 626, 966, 971, 984, 991, 995, 1015, 1066, 1082]}, "(0, ζ, 0)": {"ζ = 0": [0, 0, 0, 57, 84, 91, 126, 136, 145, 149, 171, 183, 189, 195, 215, 225, 256, 256, 277, 296, 311, 321, 354, 362, 365, 388, 393, 409, 431, 435, 447, 487, 528, 548, 561, 577, 584, 602, 605, 615, 970, 971, 981, 1001, 1007, 1022, 1022, 1075], "ζ = 1/4*": [35, 50, 64, 81, 84, 101, 127, 138, 146, 153, 166, 175, 190, 201, 214, 231, 235, 267, 275, 296, 305, 321, 344, 367, 374, 389, 400, 409, 430, 437, 442, 482, 530, 546, 566, 574, 586, 595, 609, 612, 964, 970, 988, 998, 1009, 1017, 1031, 1078], "ζ = 1/2": [49, 67, 73, 86, 106, 116, 129, 132, 146, 160, 163, 181, 186, 198, 208, 224, 251, 271, 282, 288, 299, 313, 336, 370, 385, 389, 399, 415, 432, 432, 438, 482, 532, 544, 570, 573, 582, 595, 610, 610, 962, 967, 994, 996, 1010, 1016, 1035, 1081]}, "(0, 0, ζ)": {"ζ = 0": [0, 0, 0, 57, 77, 84, 136, 138, 145, 151, 171, 183, 191, 195, 220, 225, 252, 256, 277, 295, 321, 322, 350, 362, 364, 393, 395, 409, 431, 438, 447, 449, 525, 548, 552, 584, 593, 602, 615, 624, 970, 970, 981, 988, 1001, 1012, 1022, 1133], "ζ = 1/4*": [33, 41, 65, 74, 81, 97, 131, 140, 149, 155, 172, 182, 186, 195, 207, 220, 245, 250, 275, 297, 312, 328, 340, 366, 377, 393, 396, 411, 430, 440, 442, 452, 523, 536, 561, 579, 597, 603, 612, 626, 967, 972, 977, 994, 1003, 1014, 1021, 1137], "ζ = 1/2": [46, 50, 83, 91, 105, 105, 114, 143, 148, 166, 172, 176, 182, 195, 198, 222, 230, 247, 270, 300, 303, 323, 333, 381, 385, 394, 398, 411, 431, 440, 442, 452, 523, 526, 569, 574, 600, 602, 611, 628, 966, 974, 974, 994, 1007, 1015, 1019, 1142]}}, "density_of_states": {"bin_width_cm-1": 100, "percent_of_modes": [9, 20, 13, 13, 12, 12, 4, 0, 0, 8, 8, 0]}, "mean_frequency_cm-1": 431, "mean_frequency_by_element_cm-1": {"Sn": 112, "V": 292, "P": 634, "O": 483}, "debye_temperature_of_the_mean_frequency_K": 828, "widest_gap_cm-1": 319, "branch_groups": [{"branches": 40, "range_cm-1": [0, 642], "kinetic_energy_percent": {"O": 61, "Sn": 15, "V": 15}}, {"branches": 8, "range_cm-1": [961, 1142], "kinetic_energy_percent": {"O": 70, "P": 30}}], "zero_point_energy_meV_per_atom": 80.2, "vibrational_free_energy_meV_per_atom": {"50 K": 80, "100 K": 78, "200 K": 69, "298 K": 54, "600 K": -28, "1000 K": -190}, "vibrational_entropy_J_per_K_mol_atoms": {"50 K": 1.5, "100 K": 5.0, "200 K": 12.3, "298 K": 18.6, "600 K": 32.6, "1000 K": 44.4}, "isochoric_heat_capacity_J_per_K_mol_atoms": {"50 K": 3.0, "100 K": 7.4, "200 K": 13.8, "298 K": 17.5, "600 K": 22.2, "1000 K": 23.8}, "isochoric_specific_heat_at_298_K_J_per_g_K": 0.498, "mean_on_site_force_constant_N_per_m": {"Sn": 131, "V": 305, "P": 955, "O": 298}, "rms_displacement_along_one_axis_at_298_K_Å": {"Sn": 0.099, "V": 0.068, "P": 0.066, "O": 0.089}, "rms_displacement_along_one_axis_at_0_K_Å": {"Sn": 0.041, "V": 0.038, "P": 0.039, "O": 0.057}, "rms_displacement_by_axis_at_298_K_Å": {"Sn": {"a": 0.1, "b": 0.077, "c": 0.113}, "V": {"a": 0.067, "b": 0.07, "c": 0.069}, "P": {"a": 0.069, "b": 0.064, "c": 0.064}, "O": {"a": 0.09, "b": 0.089, "c": 0.087}}}, "ground_state": {"method": "r²SCAN+U", "program": "dft", "energy_above_hull_meV_per_atom": 0, "magnetic_order": "antiferromagnetic"}, "notes_on_the_results": {"notes": ["For the interpolation, each force constant, apart from the dipoles' part, which is summed by Ewald's method, is shared among its pair's periodic images, with weights that fall as the seventh power of their distance, and the shares are then adjusted to meet Born and Huang's conditions of rotational invariance and zero stress. That leaves the modes at the superlattice's own wavevectors as they were calculated.", "The zone's boundary is listed only where a wave doubles the cell. The softest mode there has 93% of its kinetic energy on Sn. Sn moves furthest.", "The forces are those of its calculated antiferromagnetic order at 0 K.", "The dispersion's lines are in the reciprocal axes of the conventional cell, and run from Γ up to the wave that doubles the primitive cell. A point with * is interpolated, which is least sure for the lowest branches, and can make a real mode imaginary, or an imaginary one real. At ζ = 0 the longitudinal modes have their shift for that direction."]}, "run_times": {"this_property": ["r²SCAN+U single point, 217 runs (spin-polarised): from 36 s (16 atoms, 192 k-points) to 3.6 min (32 atoms, 96 k-points) on 16 vCPUs, summing to 6.0 h.", "PBEsol+U single point, 4 runs (16 atoms, spin-polarised): from 12 s (36 k-points, light settings) to 28 s (48 k-points) on 4 vCPUs, summing to 80 s.", "PBEsol+U single point (16 atoms, 210 k-points, spin-polarised): 31 s on 16 vCPUs (AMD EPYC).", "PBEsol+U search for the lowest filling of the orbitals, 2 runs (16 atoms, 18 k-points, spin-polarised, light settings): 15 to 44 s each on 4 vCPUs.", "PBEsol+U relaxation (16 atoms, 48 k-points, spin-polarised, 8 steps): 23 s on 16 vCPUs (AMD EPYC).", "PBEsol+U single point with band energies, 2 runs (16 atoms, 210 k-points, spin-polarised): 35 s (bands at 53 k-points) and 42 s (bands at 150 k-points) on 16 vCPUs (AMD EPYC).", "PBEsol+U DFPT permittivity and Born charges with their ground state (16 atoms, 150 k-points, 8×8×8 k-mesh for the field's response in a reduced basis, spin-polarised): 5.9 min on 32 vCPUs (AMD EPYC).", "phonopy, phonon spectrum and thermal properties from given force constants (16 atoms): 23 s on 4 vCPUs (Intel Xeon).", "phonopy, phonon spectrum and thermal properties from given force constants (16 atoms): 72 s on 1 vCPU (Intel Xeon).", "phonopy, phonon density of states from given force constants (16 atoms): 28 s on 1 vCPU (Intel Xeon).", "phonopy, phonon dispersion from given force constants (16 atoms): 1 s on 1 vCPU (Intel Xeon).", "Together these used 100 vCPU-hours."]}}